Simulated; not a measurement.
{"series": "Guests making the same hops into vacancies of amorphous W₆₄B₂₀N₁₆, in which only the guest changes", "guest": "Ti", "host": "amorphous W₆₄B₂₀N₁₆", "what": "One Ti atom on a site of W, hopping into a vacancy of that site's element beside it. A real glass needn't diffuse by vacancies, which can close up, above all when it's warm.", "method": "Plane-wave PAW DFT in our DFT code, in neutral cells at the host's own lattice, with a Gaussian smearing of 0.1 eV and no vibrational terms. r²SCAN relaxed the atoms to about 0.025 eV/Å, and ran climbing-image elastic bands to 0.06, at the one k-point (¼, ¼, ¼) and without the program's default test that a top has only one unstable direction. Its energies are single points with a search for lower electronic states, on a shifted 2×2×2 mesh, with a smooth cutoff centred on 510 eV, and are extrapolated to no smearing. PBEsol and RPBE have the same structures, scaled to the host's volume in that functional, with no relaxation or search of their own, so a very low barrier can come out negative. They start from r²SCAN's state, or for a foreign guest from V to Ni afresh, with a moment on it.", "search": "The learned potential PET-MAD-S 1.6 tried 24 random vacancies, each with up to three of its nearest like atoms. 24 stayed open at both ends of a hop with a barrier, and each took its easiest such hop. r²SCAN ran 12 of them for the host's own atom, and these are among those that it confirmed. So they aren't a fair sample of all its sites, and probably favour that atom over a guest. A guest starts from that atom's band. The potential also relaxed three bowed paths for it, and r²SCAN ran the lowest that went another way, if that was about as low. Other neighbours' hops, and the vacancy's way back round the guest, weren't tried.", "definitions": "The substitution energy is that of exchanging a host atom for the guest, with both elements as reservoirs. It and the binding count from any lower state to which the host relaxed once its atom was put back (host_settled_by_eV). A vacancy's formation energy is against its own element too. The binding is positive where the guest makes the vacancy cheaper to form. The barrier is the path's top over its start. The activation over the host's own atom is the guest's barrier, less that atom's on the same hop and less the binding. An element's reference is its crystal, relaxed in each functional: hexagonal close-packed Ti; body-centred cubic W. A rate is (kT/h) exp(−barrier/kT), with that prefactor assumed, for a guest that is already at the start. It ignores the hop back, and so is no rate of diffusion. Neighbours lie within 0.45 Å of the sum of the two covalent radii. Charges and volumes are Bader's, and are null where the program warned of unstable basins at or beside the guest, and for Be, whose charges proved erratic. Moments are Hirshfeld's, and in a host that is otherwise no magnet a small one on the cell alone may be an artefact. atoms_near lists those within 3.6 Å of the guest, by their x, y and z from it in Å. band is at the one k-point, and gives each image's distance of the guest from its start in Å, and its energy in eV. Of the other bands, an unfinished one was usually stopped as too high, so its top is no saddle, and one to no well ends under 0.05 eV below its top. band's_warnings are the program's own codes. estimated_change_at_a_relaxed_volume_eV comes from the pressures and the bulk modulus, and isn't included in any value.", "lab_check": "This sort of host hasn't been checked. In metallic glasses, changes between guests in the main method's mean activation over the host's own atom missed those in measured activation energies of diffusion by 105% of their size.", "known_errors": "Sites differ, and one guest's barriers in one host scatter by a median 60% of their mean. A missed path leaves a barrier too high. Twice as many bowed paths from another seed moved 48 barriers by a mean of 0.000 eV (0.0% of their mean size). Going from the one k-point to the mesh moved 1309 barriers of voids and vacancies by a mean of 0.05 eV (5% of their mean size), and a 3×3×3 mesh then moved 16 voids' barriers by a mean of 0.02 eV (1% of their mean size). VASP's r²SCAN, on the same structures, differed from 23 barriers by a mean of 0.005 eV (0.5% of their mean size). The test of a top's order left 13 voids' barriers unchanged, 12 of them in metallic glasses. Three more, in trial cells of nitrides, gave no comparison, as the repeat found a lower start. No larger cell was tried.", "the_host": {"cells": "3 periodic cells with no surface, chosen from four or five for a low energy and no strong Bragg peak, though so small a cell can be partly ordered or demixed. Learned potentials quenched them from the melt (NEP89, under 1 GPa, at about 10 and 200 K/ps; PET-MAD-S 1.6 at about 400 K/ps), with springs to keep hot anions from pairing. The learned PET-MAD-S 1.6 annealed each briefly and kept whichever of 630 or more local disturbances, swaps of unlike atoms among them, lowered it, and r²SCAN relaxed it to about zero stress. Such a glass can still settle further, and a deposited film can be more porous, less pure or crystalline.", "atoms_in_a_cell": {"B": 22, "N": 18, "W": 70}, "in_r²SCAN_without_spin": {"density_g_cm3": 16.06, "one_cell's_rough_bulk_modulus_GPa": 290, "states_at_the_Fermi_level_per_eV_and_atom": 0.43, "mean_Bader_charges_e": {"B": -0.95, "N": -1.54, "W": 0.7}}}, "over_the_hops": {"on_W_sites": {"substitution_energy_eV": {"count": 4, "mean": {"r²SCAN": -1.27, "PBEsol": -1.13, "RPBE": -1.09}, "r²SCAN's_range": [-1.63, -0.44], "r²SCAN's_standard_error": 0.28, "methods'_agreement_beyond_0.05_eV": {"on_each_member's_sign": {"agree": 4, "disagree": 0}, "on_each_pair's_order": {"agree": 5, "disagree": 0, "too_close_to_tell": 1}}}, "binding_to_the_vacancy_eV": {"count": 4, "mean": {"r²SCAN": 0.34, "PBEsol": 0.34, "RPBE": 0.34}, "r²SCAN's_range": [0.08, 0.55], "r²SCAN's_standard_error": 0.1, "methods'_agreement_beyond_0.05_eV": {"on_each_member's_sign": {"agree": 4, "disagree": 0}, "on_each_pair's_order": {"agree": 6, "disagree": 0}}}, "barrier_eV": {"count": 4, "mean": {"r²SCAN": 0.45, "PBEsol": 0.39, "RPBE": 0.38}, "r²SCAN's_range": [0.11, 0.82], "r²SCAN's_standard_error": 0.19, "methods'_agreement_beyond_0.05_eV": {"on_each_member's_sign": {"agree": 3, "disagree": 0, "too_close_to_tell": 1}, "on_each_pair's_order": {"agree": 4, "disagree": 0, "too_close_to_tell": 2}}}, "activation_over_the_host's_own_atom_eV": {"count": 4, "mean": {"r²SCAN": -0.77, "PBEsol": -0.68, "RPBE": -0.71}, "r²SCAN's_range": [-1.3, -0.03], "r²SCAN's_standard_error": 0.27, "methods'_agreement_beyond_0.05_eV": {"on_each_member's_sign": {"agree": 3, "disagree": 0, "too_close_to_tell": 1}, "on_each_pair's_order": {"agree": 6, "disagree": 0}}}}}, "hops": [{"hop": 1, "cell": 2, "between_sites_of": "W", "barrier_eV": {"r²SCAN": 0.12, "PBEsol": 0.02, "RPBE": 0.06}, "end_over_start_eV": {"r²SCAN": -0.13, "PBEsol": -0.13, "RPBE": -0.16}, "substitution_energy_eV": {"r²SCAN": -1.52, "PBEsol": -1.35, "RPBE": -1.3}, "binding_to_the_vacancy_eV": {"r²SCAN": 0.41, "PBEsol": 0.43, "RPBE": 0.45}, "activation_over_the_host's_own_atom_eV": {"r²SCAN": -1.3, "PBEsol": -1.13, "RPBE": -1.17}, "barrier_of_the_host's_own_atom_eV": {"r²SCAN": 1.01, "PBEsol": 0.71, "RPBE": 0.78}, "vacancy's_formation_energy_with_no_guest_eV": {"r²SCAN": 1.49, "PBEsol": 1.82, "RPBE": 1.51}, "log10_of_the_hop's_rate_per_s": {"100 °C": {"r²SCAN": 11.2, "PBEsol": 12.7, "RPBE": 12.1, "spread": 1.5}, "400 °C": {"r²SCAN": 12.2, "PBEsol": 13.0, "RPBE": 12.7, "spread": 0.8}}, "host_settled_by_eV": {"r²SCAN": 0.15}, "in_r²SCAN": {"with_no_vacancy": {"distance_from_the_site_Å": 0.2, "neighbours": {"B": {"count": 2, "shortest_Å": 2.29, "mean_Å": 2.35}, "N": {"count": 2, "shortest_Å": 1.98, "mean_Å": 2.22}, "W": {"count": 11, "shortest_Å": 2.63, "mean_Å": 3.07}}, "charge_e": 1.47, "volume_Å³": 9.2, "moment_μB": 0.0}, "at_the_start": {"neighbours": {"B": {"count": 2, "shortest_Å": 2.27, "mean_Å": 2.32}, "N": {"count": 2, "shortest_Å": 2.08, "mean_Å": 2.13}, "W": {"count": 9, "shortest_Å": 2.7, "mean_Å": 3.02}}, "charge_e": 1.53, "volume_Å³": 9.4, "moment_μB": 0.0, "atoms_near": "N -0.69 -0.73 -1.82; N 1.95 -0.86 -0.44; B -0.28 2.20 -0.50; B -1.76 0.10 1.59; W 1.28 -0.38 -2.35; N 0.37 -2.76 0.20; W -0.59 2.20 1.65; W 1.72 -1.80 1.47; W -1.32 -2.27 1.32; W -0.88 1.40 -2.47; W -2.42 -1.45 -1.01; W 0.09 -0.08 3.03; W -2.62 1.83 0.11; B 2.37 0.09 2.40; B 2.58 2.03 -1.07"}, "at_the_top": {"neighbours": {"B": {"count": 4, "shortest_Å": 2.24, "mean_Å": 2.64}, "N": {"count": 2, "shortest_Å": 2.15, "mean_Å": 2.18}, "W": {"count": 11, "shortest_Å": 2.69, "mean_Å": 3.17}}, "charge_e": 1.54, "volume_Å³": 9.6, "moment_μB": 0.0, "atoms_near": "N 1.66 -1.26 -0.55; N -0.96 -0.94 -1.74; B -0.88 1.97 -0.63; B -2.19 -0.18 1.43; W 0.92 -0.63 -2.45; W -1.13 1.96 1.56; B 1.92 1.61 -1.27; W 1.26 -2.15 1.37; B 1.88 -0.18 2.16; W -0.40 -0.36 2.92; N -0.07 -3.07 0.08; W -1.45 0.96 -2.55; W -1.75 -2.54 1.20; W 0.92 3.24 0.05; W -2.75 -1.60 -1.19; W 3.26 -0.11 -1.21; W -3.12 1.56 -0.02; W 1.21 2.07 2.57; B -0.46 2.97 -1.93"}, "moving_most_across_the_top": "the guest", "at_the_end": {"neighbours": {"B": {"count": 3, "shortest_Å": 2.35, "mean_Å": 2.37}, "N": {"count": 1, "shortest_Å": 2.01, "mean_Å": 2.01}, "W": {"count": 10, "shortest_Å": 2.72, "mean_Å": 3.03}}, "charge_e": 1.49, "volume_Å³": 9.4, "moment_μB": 0.0}, "jump_Å": 1.54, "neighbours_left_behind": 6, "other_atoms_that_moved_over_1_Å": [], "band": [[0.0, 0.0], [0.2, 0.05], [0.6, 0.14], [1.3, 0.01], [1.5, -0.13], [1.5, -0.28], [1.5, -0.19]], "band's_warnings": ["neb_end_point"], "moved_with_spin": false, "rise_in_the_cell's_pressure_from_start_to_top_GPa": -0.3, "estimated_change_at_a_relaxed_volume_eV": {"barrier": -0.02}}}, {"hop": 2, "cell": 2, "between_sites_of": "W", "barrier_eV": {"r²SCAN": 0.75, "PBEsol": 0.72, "RPBE": 0.66}, "end_over_start_eV": {"r²SCAN": 0.18, "PBEsol": 0.16, "RPBE": 0.12}, "substitution_energy_eV": {"r²SCAN": -1.47, "PBEsol": -1.35, "RPBE": -1.3}, "binding_to_the_vacancy_eV": {"r²SCAN": 0.31, "PBEsol": 0.29, "RPBE": 0.3}, "activation_over_the_host's_own_atom_eV": {"r²SCAN": -0.74, "PBEsol": -0.58, "RPBE": -0.67}, "barrier_of_the_host's_own_atom_eV": {"r²SCAN": 1.18, "PBEsol": 1.02, "RPBE": 1.04}, "vacancy's_formation_energy_with_no_guest_eV": {"r²SCAN": 1.67, "PBEsol": 1.92, "RPBE": 1.61}, "log10_of_the_hop's_rate_per_s": {"100 °C": {"r²SCAN": 2.8, "PBEsol": 3.1, "RPBE": 4.0, "spread": 1.2}, "400 °C": {"r²SCAN": 7.5, "PBEsol": 7.7, "RPBE": 8.2, "spread": 0.7}}, "in_r²SCAN": {"with_no_vacancy": {"distance_from_the_site_Å": 0.0, "neighbours": {"B": {"count": 3, "shortest_Å": 2.36, "mean_Å": 2.47}, "N": {"count": 1, "shortest_Å": 2.03, "mean_Å": 2.03}, "W": {"count": 11, "shortest_Å": 2.62, "mean_Å": 2.91}}, "charge_e": 1.39, "volume_Å³": 8.7, "moment_μB": 0.0}, "at_the_start": {"neighbours": {"B": {"count": 3, "shortest_Å": 2.39, "mean_Å": 2.5}, "N": {"count": 1, "shortest_Å": 2.02, "mean_Å": 2.02}, "W": {"count": 10, "shortest_Å": 2.65, "mean_Å": 2.98}}, "charge_e": 1.45, "volume_Å³": 9.7, "moment_μB": 0.0, "atoms_near": "N 1.53 -0.39 -1.26; B -2.38 -0.27 0.09; B -0.05 -2.52 0.15; B -0.62 2.50 0.23; W -1.53 1.07 1.88; W 0.42 2.14 -1.73; W -1.55 -1.64 1.73; W 0.37 -1.64 -2.29; B 0.46 0.79 2.77; W 2.88 0.55 -0.07; W 1.25 2.29 1.47; W -1.82 0.32 -2.37; W -1.88 -2.15 -1.08; W 2.31 -2.28 -0.53; W -2.71 1.92 -0.48"}, "at_the_top": {"neighbours": {"B": {"count": 2, "shortest_Å": 2.34, "mean_Å": 2.41}, "N": {"count": 1, "shortest_Å": 2.1, "mean_Å": 2.1}, "W": {"count": 9, "shortest_Å": 2.64, "mean_Å": 3.05}}, "charge_e": 1.42, "volume_Å³": 10.5, "moment_μB": 0.0, "atoms_near": "N 0.74 0.18 -1.95; B -0.83 -2.06 -0.71; B -0.30 1.44 1.99; W 2.22 1.11 -0.90; W -2.34 -1.13 0.82; W 1.58 -1.77 -1.40; W -2.22 1.57 0.96; W 0.51 2.87 0.63; W 2.63 -1.38 1.13; N 2.17 0.01 2.37; B -3.14 0.26 -0.77; W -0.41 -0.99 -3.07; W 0.63 -3.30 0.42; B -1.39 3.13 -0.61"}, "moving_most_across_the_top": "the guest", "at_the_end": {"neighbours": {"B": {"count": 2, "shortest_Å": 2.17, "mean_Å": 2.44}, "N": {"count": 1, "shortest_Å": 2.14, "mean_Å": 2.14}, "W": {"count": 12, "shortest_Å": 2.73, "mean_Å": 3.14}}, "charge_e": 1.42, "volume_Å³": 10.5, "moment_μB": 0.0}, "jump_Å": 2.27, "neighbours_left_behind": 8, "other_atoms_that_moved_over_1_Å": [], "band": [[0.0, 0.0], [0.7, 0.54], [1.3, 0.73], [1.8, 0.42], [2.1, 0.14], [2.0, 0.39], [2.0, 0.34], [2.3, 0.03]], "moved_with_spin": false, "rise_in_the_cell's_pressure_from_start_to_top_GPa": 0.04, "estimated_change_at_a_relaxed_volume_eV": {"barrier": 0.0}}}, {"hop": 3, "cell": 3, "between_sites_of": "W", "barrier_eV": {"r²SCAN": 0.82, "PBEsol": 0.74, "RPBE": 0.67}, "end_over_start_eV": {"r²SCAN": 0.47, "PBEsol": 0.42, "RPBE": 0.3}, "substitution_energy_eV": {"r²SCAN": -1.63, "PBEsol": -1.44, "RPBE": -1.44}, "binding_to_the_vacancy_eV": {"r²SCAN": 0.08, "PBEsol": 0.07, "RPBE": 0.09}, "activation_over_the_host's_own_atom_eV": {"r²SCAN": -0.03, "PBEsol": -0.08, "RPBE": -0.06}, "barrier_of_the_host's_own_atom_eV": {"r²SCAN": 0.77, "PBEsol": 0.74, "RPBE": 0.65}, "vacancy's_formation_energy_with_no_guest_eV": {"r²SCAN": 1.85, "PBEsol": 2.05, "RPBE": 1.83}, "log10_of_the_hop's_rate_per_s": {"100 °C": {"r²SCAN": 1.9, "PBEsol": 2.9, "RPBE": 3.8, "spread": 1.9}, "400 °C": {"r²SCAN": 7.0, "PBEsol": 7.6, "RPBE": 8.1, "spread": 1.1}}, "in_r²SCAN": {"with_no_vacancy": {"distance_from_the_site_Å": 0.1, "neighbours": {"B": {"count": 1, "shortest_Å": 2.58, "mean_Å": 2.58}, "N": {"count": 2, "shortest_Å": 2.04, "mean_Å": 2.05}, "W": {"count": 11, "shortest_Å": 2.76, "mean_Å": 3.0}}, "charge_e": 1.46, "volume_Å³": 9.5, "moment_μB": 0.0}, "at_the_start": {"neighbours": {"B": {"count": 1, "shortest_Å": 2.48, "mean_Å": 2.48}, "N": {"count": 2, "shortest_Å": 2.06, "mean_Å": 2.08}, "W": {"count": 11, "shortest_Å": 2.75, "mean_Å": 3.06}}, "charge_e": 1.47, "volume_Å³": 10.1, "moment_μB": 0.0, "atoms_near": "N -0.81 1.85 -0.41; N 1.49 0.81 -1.24; B 1.12 -1.97 -1.01; W -0.40 -2.67 0.52; W 0.59 -0.49 -2.67; W 1.98 -1.71 1.17; W 2.66 0.91 0.58; W -2.30 0.79 -1.63; W 0.50 2.54 1.40; W 0.12 2.08 -2.25; W -2.19 2.15 1.01; W -0.39 -1.54 2.93; W -2.76 -1.88 -0.48; N 3.42 -0.83 0.01; W -0.57 1.04 3.34"}, "at_the_top": {"neighbours": {"N": {"count": 1, "shortest_Å": 2.06, "mean_Å": 2.06}, "W": {"count": 12, "shortest_Å": 2.63, "mean_Å": 3.1}}, "charge_e": 1.36, "volume_Å³": 10.9, "moment_μB": 0.0, "atoms_near": "N -0.16 1.78 -1.03; W 0.32 -2.60 -0.23; W -1.58 2.22 0.38; W 0.36 -1.58 2.36; W 0.07 1.03 2.69; W 1.14 2.57 0.69; W -1.58 0.72 -2.32; N 2.16 0.76 -1.89; W -2.11 -1.91 -1.14; W 2.68 -1.74 0.54; B 1.94 -2.15 -1.70; W 1.20 -0.62 -3.11; W 3.31 0.88 -0.11; W -3.57 0.41 -0.20"}, "moving_most_across_the_top": "the guest", "at_the_end": {"neighbours": {"B": {"count": 2, "shortest_Å": 2.47, "mean_Å": 2.6}, "W": {"count": 10, "shortest_Å": 2.63, "mean_Å": 2.83}}, "charge_e": 1.29, "volume_Å³": 10.1, "moment_μB": 0.0}, "jump_Å": 2.56, "neighbours_left_behind": 8, "other_atoms_that_moved_over_1_Å": [], "band": [[0.0, 0.0], [0.2, 0.12], [0.6, 0.52], [0.9, 0.8], [1.4, 0.68], [1.9, 0.64], [2.2, 0.64], [2.6, 0.52]], "moved_with_spin": false, "rise_in_the_cell's_pressure_from_start_to_top_GPa": -0.04, "estimated_change_at_a_relaxed_volume_eV": {"barrier": 0.0}}}, {"hop": 4, "cell": 3, "between_sites_of": "W", "doubts": ["Some of these results are doubtful; see the notes after them."], "barrier_eV": {"r²SCAN": 0.11, "PBEsol": 0.1, "RPBE": 0.13}, "end_over_start_eV": {"r²SCAN": 0.11, "PBEsol": 0.11, "RPBE": 0.16}, "substitution_energy_eV": {"r²SCAN": -0.44, "PBEsol": -0.4, "RPBE": -0.33}, "binding_to_the_vacancy_eV": {"r²SCAN": 0.55, "PBEsol": 0.55, "RPBE": 0.53}, "activation_over_the_host's_own_atom_eV": {"r²SCAN": -1.03, "PBEsol": -0.94, "RPBE": -0.95}, "barrier_of_the_host's_own_atom_eV": {"r²SCAN": 0.58, "PBEsol": 0.49, "RPBE": 0.55}, "vacancy's_formation_energy_with_no_guest_eV": {"r²SCAN": 2.36, "PBEsol": 2.52, "RPBE": 2.25}, "log10_of_the_hop's_rate_per_s": {"100 °C": {"r²SCAN": 11.4, "PBEsol": 11.5, "RPBE": 11.1, "spread": 0.4}, "400 °C": {"r²SCAN": 12.3, "PBEsol": 12.4, "RPBE": 12.2, "spread": 0.2}}, "in_r²SCAN": {"with_no_vacancy": {"distance_from_the_site_Å": 0.1, "neighbours": {"B": {"count": 4, "shortest_Å": 2.17, "mean_Å": 2.23}, "W": {"count": 9, "shortest_Å": 2.62, "mean_Å": 2.92}}, "charge_e": 1.33, "volume_Å³": 8.7, "moment_μB": 0.0}, "at_the_start": {"neighbours": {"B": {"count": 5, "shortest_Å": 2.22, "mean_Å": 2.4}, "W": {"count": 9, "shortest_Å": 2.66, "mean_Å": 3.09}}, "charge_e": 1.38, "volume_Å³": 9.8, "moment_μB": 0.0, "atoms_near": "B -2.05 -0.61 -0.59; B -0.09 0.50 2.23; B 1.88 -0.22 1.30; B -0.01 -2.52 0.65; B 0.65 2.49 -0.38; W 0.51 -1.29 -2.26; W 2.36 0.95 -0.96; W -1.74 -1.41 1.79; W -1.15 2.57 0.97; W 2.23 -2.10 -0.08; W 1.73 2.18 1.48; W -1.77 -2.86 -0.65; W 0.85 -1.88 2.73; W -3.20 1.34 -0.78; N -2.92 1.64 1.21"}, "at_the_top": {"neighbours": {"B": {"count": 4, "shortest_Å": 2.18, "mean_Å": 2.44}, "W": {"count": 9, "shortest_Å": 2.67, "mean_Å": 3.12}}, "charge_e": 1.35, "volume_Å³": 10.3, "moment_μB": 0.0, "atoms_near": "B -1.86 -1.13 -0.09; B 0.90 2.17 0.10; B 0.19 -0.08 2.54; W 0.71 -1.85 -1.80; W -0.91 2.04 1.48; W 2.59 0.46 -0.50; B 1.95 -0.73 1.70; W -1.45 -1.76 2.12; W -3.03 0.86 -0.26; W 1.92 1.62 1.93; B 0.16 -3.07 1.10; W -0.70 3.13 -1.01; N -2.73 1.16 1.71"}, "moving_most_across_the_top": "W, 3.1 Å from the guest", "at_the_end": {"neighbours": {"B": {"count": 2, "shortest_Å": 2.33, "mean_Å": 2.33}, "W": {"count": 10, "shortest_Å": 2.66, "mean_Å": 2.89}}, "charge_e": 1.31, "volume_Å³": 9.7, "moment_μB": 0.0}, "jump_Å": 2.09, "neighbours_left_behind": 8, "other_atoms_that_moved_over_1_Å": [], "band": [[0.0, 0.0], [0.3, 0.05], [0.5, 0.11], [0.7, 0.15], [1.0, 0.11], [1.6, 0.07], [2.0, -0.02], [2.1, 0.06], [2.1, 0.11]], "band's_warnings": ["neb_end_point"], "moved_with_spin": false, "rise_in_the_cell's_pressure_from_start_to_top_GPa": -0.06, "estimated_change_at_a_relaxed_volume_eV": {"barrier": 0.0}}, "notes_on_the_results": {"doubts": ["The end lies under 0.05 eV below the top, on the band or in the single points, so the guest may fall straight back."]}}], "run_times": ["r²SCAN relaxations and elastic bands in our DFT code, for a hop into a vacancy, 4 runs (109 atoms): 33 to 39 s each on one H200.", "searches for lower electronic states, and single points in r²SCAN, PBEsol and RPBE, in our DFT code, 7 runs (109 to 110 atoms): 34 to 102 s each on one H200.", "a search for paths on the learned potential PET-MAD-S 1.6, 4 runs (109 atoms): 496 to 613 s each on 4 vCPUs (AMD EPYC).", "r²SCAN relaxations and elastic bands in our DFT code, for a hop into a vacancy, 4 runs (109 atoms): 27 to 32 s each on one H100.", "searches for lower electronic states, and single points in r²SCAN, PBEsol and RPBE, in our DFT code, 9 runs (109 to 110 atoms): 31 to 124 s each on one H100.", "r²SCAN relaxations in our DFT code, of a guest on the host's site, 4 runs (110 atoms): 242 to 499 s each on 8 vCPUs (Intel Xeon).", "r²SCAN relaxation of an element's crystal in our DFT code, 2 runs (1 to 2 atoms): 9 to 12 s each on 8 vCPUs (AMD EPYC).", "PBEsol relaxation of an element's crystal in our DFT code, 2 runs (1 to 2 atoms): 7 to 8 s each on 8 vCPUs (AMD EPYC).", "RPBE relaxation of an element's crystal in our DFT code, 2 runs (1 to 2 atoms): 8 s each on 8 vCPUs (AMD EPYC)."]}